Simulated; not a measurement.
{"material": "amorphous Mg₀.₆Ti₀.₄O₁.₄ on GaN", "family": "amorphous insulators on GaN and silicon carbide", "design": {"channel": "GaN", "host": "Mg", "guest": "Ti", "share": 0.4, "nitrogen": 0}, "what": "one cell of amorphous Mg₀.₆Ti₀.₄O₁.₄", "formula": "Mg30Ti20O70", "method": "Quenched from the melt with the learned potential PET-MAD, which also gave the vibrations, and relaxed with its cell in r²SCAN (our DFT code). The gap with vibrations is from one snapshot, so its difference from the gap at rest is noisy. A gap is at Γ. It passes over one filled level for every 20 anions, and up to as many empty ones that are spread over fewer than ten atoms. The optical permittivity is from r²SCAN in VASP.", "check_against_measurements": {"summary": "Barriers for holes were compared with 18 photoemission values from three groups, mostly of simple oxides on GaN. A change of insulator within one group's values was 0.63 eV off, against 1.03 eV for predicting no change, but among the metal oxides alone it was hardly better than predicting no change. Barriers for electrons failed the same check (1.6 eV off, no better than no change), and oxynitrides, the interface's own dipole and the other properties are unchecked.", "properties": {"barrier for holes": {"bar": "missed, with an error in a change of 0.63 eV, where 0.5 was allowed and predicting no change gives 1.03", "least_change_taken_as_resolved": "0.65 eV"}}, "failed": {"barrier for electrons": "an error in a change of 1.63 eV, against a bar of 0.50 and 1.60 for predicting no change"}}, "known_limit": "Against 12 measured cases on GaN and SiC, ten of this method's conduction edges were within about 0.8 eV, as often high as low. MgO's was about 3 eV too low, and that of an oxide of Al and Ti 1.5 eV too high. So a change in the barrier for electrons between insulators was no better than predicting none.", "caveats": ["By our own rule, a cell is partly crystallised if its cations' strongest Bragg peak is over half a perfect crystal's. Glassy ones have 0.15 to 0.4 of it, and some lie between.", "The hybrid's gaps of these glasses can miss those of real films by about 2 eV either way. Silica's is 9.9 eV against a measured 8.9 (Afanas'ev and Stesmans, 2000), and MgO's barriers on GaN are 2.3 eV for holes and 0.1 for electrons, against a measured 1.2 and 2.8 (Supardan and colleagues, 2019)."], "quench_ps": 14.1, "partly_crystallised": false, "density_g_cm3": 3.194, "optical_permittivity_zz": 3.503, "gap_ev": {"r2scan": 3.691, "hse06": 4.853, "dielectric_dependent_pbe0": 5.985, "dielectric_dependent_pbe0_with_vibrations": 6.062}, "cations": {"Mg": {"anions_around": 4.833, "median_bond_angstrom": 2.041}, "Ti": {"anions_around": 5.05, "median_bond_angstrom": 1.905}}, "largest_force_left_ev_angstrom": 0.032, "structure_from_learned_potential": {"lattice_angstrom": [[11.4, 0.0, 0.0], [0.0, 11.4, 0.0], [0.0, 0.0, 11.4]], "sites_fractional": [["O", 0.0946, 0.8699, 0.6732], ["O", 0.5861, 0.7078, 0.6217], ["O", 0.8558, 0.1586, 0.1143], ["O", 0.8726, 0.9283, 0.0382], ["Mg", 0.8235, 0.3272, 0.5725], ["O", 0.3032, 0.4654, 0.3963], ["Mg", 0.3636, 0.5789, 0.7743], ["O", 0.1665, 0.3109, 0.5107], ["Mg", 0.0447, 0.8819, 0.033], ["O", 0.1236, 0.5931, 0.0346], ["O", 0.5754, 0.1285, 0.3977], ["O", 0.5602, 0.1375, 0.9722], ["Mg", 0.19, 0.0619, 0.8373], ["O", 0.3102, 0.9462, 0.7887], ["Mg", 0.3275, 0.6115, 0.4675], ["O", 0.3089, 0.4688, 0.9003], ["Mg", 0.6641, 0.2738, 0.3649], ["Mg", 0.7881, 0.5442, 0.146], ["Mg", 0.1791, 0.7238, 0.645], ["Mg", 0.4116, 0.1059, 0.3453], ["Ti", 0.6415, 0.2274, 0.847], ["Ti", 0.0579, 0.532, 0.1593], ["Ti", 0.245, 0.2189, 0.6131], ["Mg", 0.0983, 0.627, 0.872], ["O", 0.2471, 0.3357, 0.7207], ["Mg", 0.5919, 0.7873, 0.7737], ["Ti", 0.115, 0.0543, 0.3143], ["O", 0.34, 0.2555, 0.3134], ["Mg", 0.9164, 0.1564, 0.4272], ["O", 0.9465, 0.2398, 0.8774], ["O", 0.0831, 0.5286, 0.4637], ["Mg", 0.0014, 0.2415, 0.7231], ["O", 0.686, 0.8345, 0.9162], ["O", 0.0529, 0.2087, 0.3023], ["Ti", 0.568, 0.3797, 0.0883], ["O", 0.6817, 0.2421, 0.6842], ["Ti", 0.6337, 0.5631, 0.6861], ["Mg", 0.1822, 0.3346, 0.337], ["O", 0.9504, 0.6142, 0.2725], ["O", 0.2712, 0.5625, 0.6215], ["O", 0.2196, 0.8296, 0.0175], ["O", 0.7126, 0.6013, 0.2878], ["Ti", 0.9082, 0.5443, 0.7051], ["Mg", 0.7651, 0.0777, 0.6771], ["O", 0.6498, 0.9739, 0.1064], ["O", 0.8287, 0.3021, 0.395], ["O", 0.5847, 0.7599, 0.1276], ["O", 0.1341, 0.1254, 0.684], ["O", 0.0426, 0.9918, 0.8893], ["O", 0.2611, 0.0234, 0.3738], ["O", 0.5027, 0.4813, 0.6898], ["Mg", 0.8195, 0.6823, 0.8827], ["Ti", 0.1396, 0.4632, 0.5984], ["O", 0.6934, 0.9718, 0.5555], ["O", 0.7357, 0.0868, 0.859], ["O", 0.354, 0.8271, 0.2295], ["O", 0.453, 0.7198, 0.8541], ["O", 0.9029, 0.1648, 0.6003], ["O", 0.9424, 0.746, 0.4568], ["Ti", 0.5978, 0.9784, 0.9213], ["Ti", 0.751, 0.8265, 0.0816], ["Mg", 0.6852, 0.1433, 0.1083], ["Ti", 0.9895, 0.8741, 0.7881], ["O", 0.5424, 0.3586, 0.4584], ["Ti", 0.5009, 0.9083, 0.1653], ["O", 0.6259, 0.5248, 0.0713], ["Mg", 0.4249, 0.9932, 0.659], ["O", 0.4726, 0.6689, 0.3941], ["O", 0.8797, 0.9433, 0.6931], ["O", 0.9844, 0.3964, 0.6459], ["O", 0.4535, 0.918, 0.9931], ["O", 0.9872, 0.758, 0.8974], ["O", 0.7659, 0.4825, 0.63], ["O", 0.2385, 0.7104, 0.8096], ["Ti", 0.3285, 0.8245, 0.8865], ["O", 0.2786, 0.1807, 0.923], ["Mg", 0.3099, 0.8626, 0.3985], ["Mg", 0.3105, 0.467, 0.0808], ["Mg", 0.5219, 0.305, 0.6255], ["Ti", 0.815, 0.7112, 0.3362], ["O", 0.4379, 0.0554, 0.1829], ["O", 0.6429, 0.2876, 0.1929], ["O", 0.4729, 0.4549, 0.2144], ["Mg", 0.5568, 0.6609, 0.9828], ["Ti", 0.4249, 0.3825, 0.3511], ["O", 0.3768, 0.6305, 0.0917], ["Mg", 0.8759, 0.3699, 0.954], ["O", 0.7994, 0.0622, 0.3366], ["Mg", 0.885, 0.0011, 0.1989], ["O", 0.3912, 0.1582, 0.5972], ["O", 0.8126, 0.8363, 0.2394], ["O", 0.6943, 0.3332, 0.9523], ["Mg", 0.8975, 0.0947, 0.9536], ["Ti", 0.3451, 0.3169, 0.8658], ["O", 0.4263, 0.8719, 0.5322], ["Mg", 0.5449, 0.6196, 0.2304], ["O", 0.85, 0.6982, 0.7033], ["O", 0.4223, 0.325, 0.032], ["Ti", 0.2661, 0.7292, 0.1402], ["O", 0.1594, 0.6665, 0.2472], ["O", 0.9024, 0.5196, 0.8593], ["Ti", 0.067, 0.6702, 0.3915], ["O", 0.5517, 0.9581, 0.7708], ["Mg", 0.0205, 0.0171, 0.6015], ["O", 0.061, 0.9683, 0.1916], ["O", 0.485, 0.274, 0.7997], ["O", 0.0685, 0.591, 0.6969], ["Mg", 0.401, 0.1418, 0.042], ["O", 0.9192, 0.4313, 0.1191], ["Mg", 0.8197, 0.8205, 0.5796], ["Mg", 0.9064, 0.2844, 0.2229], ["O", 0.5561, 0.8973, 0.3345], ["O", 0.6581, 0.6183, 0.8324], ["O", 0.2038, 0.74, 0.4657], ["Ti", 0.6687, 0.0021, 0.4026], ["O", 0.81, 0.6829, 0.0521], ["O", 0.0228, 0.015, 0.4344], ["O", 0.7158, 0.7734, 0.4497], ["O", 0.1676, 0.4235, 0.1881], ["Ti", 0.5483, 0.7806, 0.4734]]}, "structure_after_r2scan": {"lattice_angstrom": [[11.112, -0.109, 0.045], [-0.109, 11.539, -0.034], [0.045, -0.034, 11.378]], "sites_fractional": [["O", 0.0796, 0.8645, 0.6763], ["O", 0.6223, 0.7154, 0.6179], ["O", 0.843, 0.1563, 0.1293], ["O", 0.8742, 0.9357, 0.0406], ["Mg", 0.8248, 0.3189, 0.5788], ["O", 0.3086, 0.4508, 0.4031], ["Mg", 0.3621, 0.5806, 0.7698], ["O", 0.1616, 0.3021, 0.5061], ["Mg", 0.0452, 0.8865, 0.0299], ["O", 0.1248, 0.6018, 0.0409], ["O", 0.5983, 0.1261, 0.3222], ["O", 0.5589, 0.1388, 0.9751], ["Mg", 0.1924, 0.0571, 0.8322], ["O", 0.3144, 0.9456, 0.7834], ["Mg", 0.317, 0.6063, 0.4542], ["O", 0.3024, 0.4703, 0.8974], ["Mg", 0.6736, 0.2761, 0.3614], ["Mg", 0.7915, 0.5541, 0.1627], ["Mg", 0.177, 0.7265, 0.6435], ["Mg", 0.4215, 0.1011, 0.327], ["Ti", 0.6421, 0.2314, 0.8513], ["Ti", 0.0604, 0.5321, 0.1645], ["Ti", 0.2444, 0.2146, 0.6078], ["Mg", 0.0953, 0.627, 0.8748], ["O", 0.2494, 0.3375, 0.7109], ["Mg", 0.5988, 0.7903, 0.7746], ["Ti", 0.1267, 0.0516, 0.3146], ["O", 0.3463, 0.2502, 0.3009], ["Mg", 0.9304, 0.1564, 0.4332], ["O", 0.9474, 0.2434, 0.89], ["O", 0.0843, 0.5221, 0.4593], ["Mg", 0.9997, 0.234, 0.733], ["O", 0.6931, 0.8362, 0.9163], ["O", 0.0602, 0.2021, 0.2974], ["Ti", 0.5755, 0.3895, 0.0834], ["O", 0.684, 0.2453, 0.6902], ["Ti", 0.6419, 0.5657, 0.6896], ["Mg", 0.1861, 0.328, 0.3325], ["O", 0.946, 0.6242, 0.2687], ["O", 0.2737, 0.5614, 0.6149], ["O", 0.2166, 0.8267, 0.0113], ["O", 0.7051, 0.6179, 0.3029], ["Ti", 0.914, 0.5317, 0.7131], ["Mg", 0.7509, 0.0732, 0.6763], ["O", 0.6456, 0.9723, 0.1055], ["O", 0.8394, 0.2971, 0.3999], ["O", 0.5825, 0.7628, 0.1293], ["O", 0.1337, 0.1221, 0.6841], ["O", 0.0347, 0.9937, 0.8814], ["O", 0.2745, 0.0186, 0.3745], ["O", 0.5046, 0.4879, 0.6839], ["Mg", 0.8223, 0.6708, 0.8917], ["Ti", 0.1455, 0.4561, 0.5968], ["O", 0.6293, 0.0283, 0.5512], ["O", 0.7383, 0.0907, 0.8599], ["O", 0.3451, 0.8202, 0.2198], ["O", 0.4552, 0.7194, 0.8441], ["O", 0.9005, 0.1562, 0.607], ["O", 0.9312, 0.7312, 0.466], ["Ti", 0.6073, 0.9844, 0.9229], ["Ti", 0.7506, 0.829, 0.0799], ["Mg", 0.6637, 0.1389, 0.1467], ["Ti", 0.971, 0.8726, 0.7902], ["O", 0.5483, 0.3456, 0.4561], ["Ti", 0.4862, 0.9048, 0.1522], ["O", 0.6286, 0.5357, 0.0781], ["Mg", 0.4525, 0.0006, 0.6445], ["O", 0.4664, 0.6739, 0.3926], ["O", 0.8535, 0.9285, 0.6848], ["O", 0.9873, 0.3869, 0.6529], ["O", 0.4552, 0.9063, 0.9866], ["O", 0.9856, 0.7604, 0.8998], ["O", 0.7681, 0.4744, 0.6364], ["O", 0.2362, 0.7086, 0.8049], ["Ti", 0.3298, 0.8249, 0.8786], ["O", 0.2717, 0.1853, 0.9182], ["Mg", 0.3212, 0.8586, 0.3934], ["Mg", 0.3163, 0.4653, 0.0818], ["Mg", 0.5234, 0.3088, 0.6269], ["Ti", 0.8137, 0.728, 0.3395], ["O", 0.4224, 0.0503, 0.1644], ["O", 0.653, 0.3106, 0.192], ["O", 0.4653, 0.4613, 0.2121], ["Mg", 0.5484, 0.6634, 0.9839], ["Ti", 0.4318, 0.3763, 0.3459], ["O", 0.3776, 0.6317, 0.0792], ["Mg", 0.8785, 0.3742, 0.9633], ["O", 0.816, 0.0455, 0.3597], ["Mg", 0.8879, 0.0042, 0.2045], ["O", 0.3959, 0.1617, 0.5935], ["O", 0.8173, 0.8427, 0.237], ["O", 0.694, 0.3445, 0.9503], ["Mg", 0.8913, 0.1005, 0.9645], ["Ti", 0.3396, 0.3213, 0.8619], ["O", 0.4219, 0.8545, 0.5481], ["Mg", 0.5388, 0.6249, 0.2306], ["O", 0.8542, 0.6823, 0.714], ["O", 0.4234, 0.3313, 0.0284], ["Ti", 0.2572, 0.7199, 0.1287], ["O", 0.1684, 0.6499, 0.255], ["O", 0.9175, 0.5184, 0.8709], ["Ti", 0.0637, 0.6622, 0.3948], ["O", 0.5621, 0.9582, 0.7722], ["Mg", 0.0108, 0.0106, 0.6044], ["O", 0.0672, 0.9664, 0.1927], ["O", 0.4849, 0.2793, 0.8006], ["O", 0.072, 0.584, 0.6935], ["Mg", 0.3944, 0.1571, 0.0398], ["O", 0.9173, 0.4335, 0.1294], ["Mg", 0.8111, 0.788, 0.5889], ["Mg", 0.9108, 0.2825, 0.2262], ["O", 0.5277, 0.9053, 0.3438], ["O", 0.6573, 0.6139, 0.8395], ["O", 0.199, 0.7394, 0.4641], ["Ti", 0.6667, 0.0004, 0.4012], ["O", 0.812, 0.6865, 0.0595], ["O", 0.0388, 0.0175, 0.4401], ["O", 0.7157, 0.8245, 0.4455], ["O", 0.1685, 0.4212, 0.1856], ["Ti", 0.5451, 0.7848, 0.4743]]}, "run_times": ["r²SCAN and HSE06 on the channel's crystal in our DFT code (4 atoms): 11 s on 16 vCPUs (Intel Xeon).", "melt, quench and vibrations of the glass with PET-MAD, 6 runs (120 atoms): 4,976 to 8,808 s each on 4 vCPUs (AMD EPYC).", "r²SCAN relaxation of the glass in our DFT code, 6 runs (120 atoms): 245 to 860 s each on 16 vCPUs (AMD EPYC, Intel Xeon).", "levels of the glass in our DFT code, once with HSE06 and twice with dielectric-dependent PBE0, 6 runs (120 atoms): 356 to 1,437 s each on 16 vCPUs (AMD EPYC, Intel Xeon).", "melt and quench of the insulator on the channel with PET-MAD, 10 runs (297 atoms): 1,451 to 3,775 s each on 16 vCPUs (AMD EPYC).", "r²SCAN relaxation of the stack in our DFT code, 10 runs (387 atoms): 356 to 854 s each on 16 vCPUs (Intel Xeon)."]}